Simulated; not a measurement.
{"formula": "K5CuP2", "space_group": "R-3m", "property": "band gap", "method": {"name": "HSE06, without phonons or spin–orbit coupling, but for the values that name the coupling", "program": "dft", "known_error": "In our tests on 80 compounds of Cu or Ag, HSE06 missed the measured gap by 0.35 eV on average, and was usually too narrow."}, "notes": ["Coordinates of k are in the reciprocal axes of the conventional cell."], "values": {"band_gap_eV": 1.79, "gap_type": "indirect", "valence_top_at": "zone-boundary point k = (0, 0, 1.5)", "conduction_bottom_at": "Γ", "least_direct_gap_eV": 1.94, "least_direct_gap_at": "Γ", "band_gap_with_spin_orbit_eV": 1.78}, "structure": {"cell": {"a": 5.544, "c": 25.505}, "sites": [["K", "3a", 0, 0, 0], ["K", "6c", 0, 0, 0.136], ["K", "6c", 0, 0, 0.2832], ["Cu", "3b", 0, 0, 0.5], ["P", "6c", 0, 0, 0.4134]], "relaxed_in": "r²SCAN+rVV10", "starting_structure": "a calculated one from the Alexandria database"}, "ground_state": {"method": "r²SCAN+rVV10", "program": "dft", "energy_above_hull_meV_per_atom": 0, "band_gap_eV": 1.45, "magnetic_order": "none"}, "notes_on_the_results": {"notes": ["The gap with spin–orbit coupling is HSE06's, less the 0.01 eV that the coupling takes from the gap in r²SCAN on this structure."]}, "run_times": {"this_property": ["HSE06 single point with band energies (8 atoms, 108 k-points, bands at 3 k-points): 25 s on 16 vCPUs (Intel Xeon).", "r²SCAN single point, 2 runs (8 atoms): 6 s (49 k-points) and 10 s (196 k-points) on 4 vCPUs (Intel Xeon).", "r²SCAN single point with band energies, 2 runs (8 atoms, 49 k-points): 7 s (bands at 9 k-points) and 9 s (bands at 36 k-points) on 4 vCPUs (Intel Xeon).", "r²SCAN+SOC single point with band energies (8 atoms, 49 k-points, with a search for the band edges over many further k-points): 9 s on 16 vCPUs (Intel Xeon).", "Together these used 11 vCPU-minutes.", "Of these, the runs added for a study of the band edges with spin–orbit coupling (methods run: r²SCAN, r²SCAN+SOC) used 4.5 vCPU-minutes.", "A calculation may also rest on runs that weren't added for it."]}}